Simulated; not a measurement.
{"title": "Ligand's decomposition on a metal, on bare Ru(0001): first Cp is adsorbed alone; and in this step it breaks at its C–H bond", "sort": "ligand's decomposition on a metal", "process": "Steps of this sort occur in chemical vapour and atomic layer deposition. These molecules and this surface are one of many combinations that were calculated for comparison, and need not be a working process.", "equation": "C₅H₅* → C₅H₄* + H*", "notation": "A star marks what is bound to the surface.", "surface": "bare Ru(0001), carrying the product of CpH → C₅H₅* + H", "molecules": ["CpH, cyclopentadiene"], "series": [{"series": "on several surfaces: first Cp is adsorbed alone; and in this step it breaks at its C–H bond", "what_changes": "the surface", "here": "bare Ru(0001)"}, {"series": "on bare Ru(0001): first L is adsorbed alone; and in this step it breaks at its C–H bond", "what_changes": "the ligand L", "here": "Cp"}], "method": {"slab": "The slab was cut from the bulk crystal, with 4 atomic layers. The lowest 2 are held at the bulk's places. The cell has r²SCAN+rVV10's own lattice constants. For this record DFT relaxed all but the 32 held atoms of the slab's 74 (Ru₆₄C₅H₅), in a periodic cell of 10.79 by 10.79 Å at 120° (1.01 nm²) that is 22.5 Å high.", "dft": "Plane-wave PAW DFT in our DFT code, with a cutoff of 510 eV (around which the plane waves fade out), a 3×3 mesh of k-points shifted from Γ by 0.5 and 0.5 of a step, Gaussian smearing of 0.2 eV and a dipole correction. Structures were converged on r²SCAN+rVV10's own forces, to 0.03 eV/Å unless a doubt says otherwise, by our optimiser, in which a learned potential only chooses the next point. Each energy is then a single point with a search for lower electronic states, magnetic ones included. The values in rev-vdW-DF2 and RPBE are such single points on r²SCAN+rVV10's structures, and not those methods' own minima or saddles. RPBE has no dispersion term, so can put a state that dispersion binds, as it does a large adsorbed molecule, far too high.", "search": "Paths were searched with the potential PET-MAD (PET-MAD-S 1.6, learned from r²SCAN without spin), with D3(BJ) added. From 6 choices of reacting atoms it relaxed 198 poses with the bonds half made, tried to climb from 10 of them to saddles, and drove the bonds from 20 other starts, and found 20 paths, repeats included. The choices were of these sorts: with the ligand's H brought to a Ru atom bonded to two C and nine Ru; with the ligand's H brought to a Ru atom bonded to nine Ru. A second learned potential made 129 further searches for saddles. The path that is given began as the second potential's proposal. 6 of the lowest paths were then tried in DFT. The record gives one that runs downhill from the gas if there is one, and otherwise the lowest, preferring those without side reactions. Each saddle has a negative curvature in DFT, and was followed down on both sides. A lower path, or another reaction altogether, may exist.", "zero_point_terms": "They are harmonic, from the vibrations of 14 atoms at and around the reacting bonds, with all the others held. Each is for r²SCAN+rVV10's own states, and needn't suit a method whose value is between others.", "warnings": "The optimiser's points go through the program's interface for dynamics, which can warn of a trajectory's energy whenever the search jumps to an unrelated structure. A real change of electronic state at a given structure shows against its single point, and is then listed as a doubt."}, "known_errors": ["This sort of step passed our check against measurements. Against 3 measured barriers to breaking a C–H bond of an alkyl or of formate, on Cu and Al, with zero-point terms added, r²SCAN+rVV10 was off by 0.17 eV on average (16% of their mean size), and too low in each. On the same structures the error was 0.20 eV (19%) in rev-vdW-DF2, 0.23 eV (22%) in RPBE. Of 2 differences over 0.3 eV between those cases, r²SCAN+rVV10 had the right sign in 2, and was off by 0.21 eV (30%) on average. One reference rests on a desorption peak with an assumed prefactor, and no other bond or metal was checked.", "In 97 random steps of this kind, searched with one potential, a second search with twice the tries found a path more than 0.1 eV lower, or one with no barrier, in 16, where barriers averaged 0.9 eV. Three slower ones hadn't ended, and neither search can find a mechanism that wasn't among its routes.", "On our structures, mostly of non-metals, VASP's single points repeated 133 of r²SCAN+rVV10's barriers to 0.008 eV on average (1% of their mean size), and 159 reaction energies to 0.012 eV (1%). A finer k-mesh moved such values by under 0.01 eV on average (under 1%), and by 0.17 eV at most.", "Energies are electronic ones, extrapolated to no smearing, with no zero-point, thermal or entropy terms and no spin–orbit coupling. They hold for this slab and coverage, and the slab's size wasn't varied for this case."], "reacting_bonds": {"site_and_mechanism": "with the ligand's H brought to a Ru atom bonded to nine Ru (as the search began, since a pair that it drew together doesn't meet on the path)", "bonds_to_break": ["C68–H73"], "pairs_that_the_search_drew_together": ["H73–Ru56"], "bonds_free_to_break_or_stay": ["C65–Ru54", "C65–Ru59", "C66–Ru54", "C67–Ru55", "C68–Ru55", "C69–Ru59"]}, "outcome": "One saddle was found on the path.", "values": [{"quantity": "barrier", "definition": "The energy of the saddle less that of the surface before the step.", "eV": {"r²SCAN+rVV10": 0.91, "rev-vdW-DF2": 0.89, "RPBE": 0.95}, "agreement": "The slab's 2 methods with dispersion span 0.02 eV, or 2% of r²SCAN+rVV10's value.", "zero_point_term_to_add_eV": {"r²SCAN+rVV10": -0.18}}, {"quantity": "reverse barrier", "definition": "The energy of the saddle less that of the path's end.", "eV": {"r²SCAN+rVV10": 0.59, "rev-vdW-DF2": 0.55, "RPBE": 0.55}, "agreement": "The slab's 2 methods with dispersion span 0.04 eV, or 7% of r²SCAN+rVV10's value.", "zero_point_term_to_add_eV": {"r²SCAN+rVV10": -0.03}}, {"quantity": "reaction energy", "definition": "The energy of the path's end less that of the surface before the step. It's negative where the step releases energy. The product is the minimum in which this path ends, and may not be the lowest.", "eV": {"r²SCAN+rVV10": 0.32, "rev-vdW-DF2": 0.34, "RPBE": 0.4}, "agreement": "The slab's 2 methods with dispersion agree on the sign, and span 0.02 eV, or 6% of r²SCAN+rVV10's value. RPBE, without dispersion, has the same sign as r²SCAN+rVV10.", "zero_point_term_to_add_eV": {"r²SCAN+rVV10": -0.14}}], "rate_constants": {"about": "log₁₀ of rates in s⁻¹ over one saddle at one site, by harmonic transition-state theory. Each takes its method's energies, and r²SCAN+rVV10's quantum vibrations of the atoms that the zero-point terms cover, with those under 50 cm⁻¹ raised to that. The spread is that of the methods with dispersion. It isn't the whole error, since tunnelling, other paths, anharmonic motion and the other atoms' entropy are left out. None is given where a barrier is too low for the theory, or from a molecule that the method binds by under 3kT. They haven't been checked against measurements, and aren't rates of growth or etching.", "tables": [{"of": "From the surface before the step over the saddle.", "rates": [{"celsius": 100, "log10_per_second": {"r²SCAN+rVV10": 2.5, "rev-vdW-DF2": 2.8, "RPBE": 2.0}, "spread_in_decades": 0.3}, {"celsius": 200, "log10_per_second": {"r²SCAN+rVV10": 4.7, "rev-vdW-DF2": 4.9, "RPBE": 4.3}, "spread_in_decades": 0.2}, {"celsius": 300, "log10_per_second": {"r²SCAN+rVV10": 6.2, "rev-vdW-DF2": 6.4, "RPBE": 5.9}, "spread_in_decades": 0.2}, {"celsius": 400, "log10_per_second": {"r²SCAN+rVV10": 7.2, "rev-vdW-DF2": 7.4, "RPBE": 6.9}, "spread_in_decades": 0.2}]}, {"of": "Backwards from the path's end over the saddle.", "rates": [{"celsius": 100, "log10_per_second": {"r²SCAN+rVV10": 5.5, "rev-vdW-DF2": 6.0, "RPBE": 6.1}, "spread_in_decades": 0.5}, {"celsius": 200, "log10_per_second": {"r²SCAN+rVV10": 7.2, "rev-vdW-DF2": 7.6, "RPBE": 7.7}, "spread_in_decades": 0.4}, {"celsius": 300, "log10_per_second": {"r²SCAN+rVV10": 8.3, "rev-vdW-DF2": 8.7, "RPBE": 8.7}, "spread_in_decades": 0.4}, {"celsius": 400, "log10_per_second": {"r²SCAN+rVV10": 9.1, "rev-vdW-DF2": 9.4, "RPBE": 9.5}, "spread_in_decades": 0.3}]}]}, "notes": ["A separate search over sites and conformers found no product of this equation alone that lies more than 0.05 eV below this path's."], "states": {"about": "All of these are r²SCAN+rVV10's, unless a key names another method. An atom's number is its place in the cell, and a bonded neighbour is any atom within about 1.3 times the sum of the covalent radii, which at a saddle can be a mere contact. Energies count from the surface before the step, with any arriving gas far away. An imaginary wavenumber is from DFT's curvature along a direction that the optimiser's model gave, so its size is a lower limit. Stiff vibrations are the harmonic ones above 1300 cm⁻¹, of the atoms around the reacting bonds alone. A d band's centre is taken from 10 eV below the Fermi level to 5 eV above. The dipole is the whole cell's, and is positive where its positive end is on top.", "in_order": [{"state": "the surface before the step", "is": "a minimum", "energy_eV": 0.0, "lengths_Å": {"C68–H73": 1.08, "H73–Ru56": 3.29, "C65–Ru54": 2.51, "C65–Ru59": 2.51, "C66–Ru54": 2.17, "C67–Ru55": 2.28, "C68–Ru55": 2.28, "C69–Ru59": 2.17}, "stiff_vibrations_per_cm": [1304, 1362, 1380, 3121, 3156, 3162, 3167, 3175], "bonded_neighbours_Å": {"Ru54": "C66 2.17, C65 2.51, 9 Ru at 2.60 to 2.74", "Ru55": "C67 2.28, C68 2.28, 9 Ru at 2.63 to 2.72", "Ru56": "9 Ru at 2.54 to 2.72", "Ru59": "C69 2.17, C65 2.51, 9 Ru at 2.60 to 2.74", "C65": "H70 1.09, C69 1.45, C66 1.45, Ru59 2.51, Ru54 2.51", "C66": "H71 1.08, C65 1.45, C67 1.47, Ru54 2.17", "C67": "H72 1.08, C68 1.43, C66 1.47, Ru55 2.28", "C68": "H73 1.08, C67 1.43, C69 1.47, Ru55 2.28", "C69": "H74 1.08, C65 1.45, C68 1.47, Ru59 2.17", "H73": "C68 1.08"}, "bader_charges_e": {"Ru54": 0.1, "Ru55": 0.08, "Ru56": -0.06, "Ru59": 0.1, "C65": -0.14, "C66": -0.13, "C67": -0.13, "C68": -0.13, "C69": -0.13, "H73": 0.06}, "work_function_eV": 4.28, "d_band_centres_from_the_fermi_level_eV": {"Ru54": -1.7, "Ru55": -1.64, "Ru56": -1.69, "Ru59": -1.7}, "dipole_e_Å": 0.49}, {"state": "the path's start", "is": "a minimum", "energy_eV": 0.01, "lengths_Å": {"C68–H73": 1.09, "H73–Ru56": 3.73, "C65–Ru54": 2.28, "C65–Ru59": 2.91, "C66–Ru54": 2.28, "C67–Ru55": 2.17, "C68–Ru55": 2.5, "C69–Ru59": 2.17}}, {"state": "the saddle", "is": "a saddle", "energy_eV": 0.91, "lengths_Å": {"C68–H73": 1.66, "H73–Ru56": 3.32, "C65–Ru54": 2.49, "C65–Ru59": 2.77, "C66–Ru54": 2.49, "C67–Ru55": 2.1, "C68–Ru55": 2.37, "C69–Ru59": 2.1}, "imaginary_wavenumber_per_cm": 889, "stiff_vibrations_per_cm": [1333, 1392, 1837, 3158, 3160, 3185, 3199], "bonded_neighbours_Å": {"Ru54": "C65 2.49, C66 2.49, 9 Ru at 2.68 to 2.74", "Ru55": "C67 2.10, C68 2.37, 9 Ru at 2.54 to 2.74", "Ru56": "9 Ru at 2.53 to 2.75", "Ru59": "C69 2.10, C68 2.38, 9 Ru at 2.54 to 2.74", "C65": "H70 1.08, C66 1.41, C69 1.46, Ru54 2.49", "C66": "H71 1.08, C65 1.41, C67 1.46, Ru54 2.49", "C67": "H72 1.08, C66 1.46, C68 1.47, Ru55 2.10", "C68": "C67 1.47, C69 1.47, Ru60 2.08, Ru55 2.37, Ru59 2.38", "C69": "H74 1.08, C65 1.46, C68 1.47, Ru59 2.10", "H73": "Ru60 1.66"}, "bader_charges_e": {"Ru54": 0.03, "Ru55": 0.15, "Ru56": -0.04, "Ru59": 0.15, "C65": -0.11, "C66": -0.11, "C67": -0.14, "C68": -0.26, "C69": -0.14, "H73": -0.04}, "work_function_eV": 4.36, "dipole_e_Å": 0.45, "other_bonds_since_the_reactants": "Ru60–C68 and Ru60–H73 formed"}, {"state": "the path's end", "is": "a minimum", "energy_eV": 0.32, "lengths_Å": {"C68–H73": 3.1, "H73–Ru56": 3.33, "C65–Ru54": 2.46, "C65–Ru59": 2.8, "C66–Ru54": 2.46, "C67–Ru55": 2.1, "C68–Ru55": 2.37, "C69–Ru59": 2.1}, "stiff_vibrations_per_cm": [1330, 1393, 3149, 3150, 3180, 3194], "bonded_neighbours_Å": {"Ru54": "C66 2.46, C65 2.46, 9 Ru at 2.68 to 2.74", "Ru55": "C67 2.10, C68 2.37, 9 Ru at 2.54 to 2.74", "Ru56": "9 Ru at 2.54 to 2.75", "Ru59": "C69 2.10, C68 2.37, 9 Ru at 2.54 to 2.74", "C65": "H70 1.08, C66 1.41, C69 1.47, Ru54 2.46", "C66": "H71 1.08, C65 1.41, C67 1.47, Ru54 2.46", "C67": "H72 1.08, C66 1.47, C68 1.48, Ru55 2.10", "C68": "C67 1.48, C69 1.48, Ru60 2.11, Ru55 2.37, Ru59 2.37", "C69": "H74 1.08, C65 1.47, C68 1.48, Ru59 2.10", "H73": "Ru60 1.82, Ru61 1.93, Ru57 1.93"}, "bader_charges_e": {"Ru54": 0.04, "Ru55": 0.15, "Ru56": -0.03, "Ru59": 0.15, "C65": -0.12, "C66": -0.12, "C67": -0.15, "C68": -0.3, "C69": -0.15, "H73": -0.28}, "work_function_eV": 4.49, "dipole_e_Å": 0.38, "other_bonds_since_the_reactants": "Ru57–H73, Ru59–C68, Ru60–C68, Ru60–H73 and Ru61–H73 formed"}]}, "structures": {"about": "Positions in Å of the reacting groups and the atoms that hold them, with the vacuum along +z. The slab is periodic in its plane, so two bonded atoms may be printed a cell apart. The minima and saddles are r²SCAN+rVV10's.", "the path's start": "Ru54 2.69 3.09 12.39; Ru55 1.34 5.45 12.33; Ru56 -0.02 7.81 12.30; Ru57 1.35 10.11 12.30; Ru59 4.05 5.45 12.33; Ru60 2.69 7.82 12.30; Ru61 4.04 10.12 12.30; C65 3.41 3.61 14.49; C66 1.98 3.60 14.49; C67 1.50 4.99 14.45; C68 2.68 5.83 14.41; C69 3.87 5.01 14.44; H70 4.02 2.81 14.88; H71 1.39 2.79 14.89; H72 0.58 5.30 14.93; H73 2.67 6.88 14.71; H74 4.78 5.34 14.93", "the saddle": "Ru54 2.69 3.16 12.43; Ru55 1.32 5.45 12.25; Ru56 -0.04 7.82 12.30; Ru57 1.34 10.13 12.31; Ru59 4.06 5.45 12.25; Ru60 2.69 7.81 12.53; Ru61 4.05 10.13 12.31; C65 3.40 4.15 14.60; C66 1.99 4.15 14.60; C67 1.51 5.51 14.34; C68 2.69 6.31 13.98; C69 3.87 5.51 14.34; H70 4.01 3.37 15.04; H71 1.38 3.37 15.04; H72 0.62 5.92 14.80; H73 2.68 7.96 14.18; H74 4.76 5.92 14.80", "the path's end": "Ru54 2.69 3.15 12.44; Ru55 1.32 5.44 12.24; Ru56 -0.05 7.81 12.29; Ru57 1.34 10.12 12.33; Ru59 4.06 5.44 12.24; Ru60 2.69 7.76 12.50; Ru61 4.05 10.12 12.33; C65 3.40 4.08 14.60; C66 1.99 4.08 14.60; C67 1.52 5.44 14.34; C68 2.69 6.27 13.99; C69 3.87 5.45 14.33; H70 4.01 3.31 15.04; H71 1.39 3.30 15.05; H72 0.62 5.84 14.79; H73 2.70 9.32 13.44; H74 4.77 5.85 14.79"}, "run_times": ["search for the lowest product with the learned potential PET-MAD and D3(BJ), 2 runs (74 to 75 atoms): 251 to 390 s each on 16 vCPUs (AMD EPYC, Intel Xeon).", "first guesses at the step's saddles with the learned potential PET-MAD and D3(BJ), 2 runs (74 to 75 atoms): 152 to 247 s each on 16 vCPUs (AMD EPYC).", "relaxations with a learned potential, and not DFT, 2 runs (74 atoms): 22 to 32 s each on one shared H100.", "checks of the proposed structures with the learned potential PET-MAD and D3(BJ), 3 runs (74 to 75 atoms): 20 to 66 s each on 8 vCPUs (AMD EPYC, Intel Xeon).", "r²SCAN+rVV10 relaxation in our DFT code, with the learned potential PET-MAD choosing the steps, 10 runs (64 to 74 atoms): 63 to 549 s each on 16 vCPUs (AMD EPYC, Intel Xeon).", "r²SCAN+rVV10 single point in our DFT code, with a search for lower electronic states, 13 runs (64 to 74 atoms): 371 to 1,692 s each on 16 vCPUs (AMD EPYC, AMD EPYC 9755, Intel Xeon).", "r²SCAN+rVV10 relaxation of a molecule in our DFT code, with the learned potential PET-MAD choosing the steps (11 atoms): 28 s on 8 vCPUs (AMD EPYC).", "r²SCAN+rVV10 single point of a molecule in our DFT code, with a search for lower electronic states (11 atoms): 58 s on 8 vCPUs (AMD EPYC).", "search for the step's paths with the learned potential PET-MAD and D3(BJ) (74 atoms): 697 s on 16 vCPUs (Intel Xeon).", "searches for saddles and their ends with a learned potential, and not DFT, 3 runs (74 atoms): 5 to 42 s each on one shared H100.", "turning groups about their bonds, with no energies: 2 s on 4 vCPUs (AMD EPYC).", "r²SCAN+rVV10 search for saddles and their ends in our DFT code, with the learned potential PET-MAD choosing the steps (74 atoms): 2,863 s on 16 vCPUs (AMD EPYC).", "rev-vdW-DF2 single point in our DFT code, with a search for lower electronic states (74 atoms): 374 s on 16 vCPUs (Intel Xeon).", "RPBE single point in our DFT code, with a search for lower electronic states (74 atoms): 328 s on 16 vCPUs (Intel Xeon).", "rev-vdW-DF2 single points on 2 structures in our DFT code, with a search for lower electronic states (74 atoms): 1,312 s on 16 vCPUs (Intel Xeon).", "RPBE single points on 2 structures in our DFT code, with a search for lower electronic states (74 atoms): 1,129 s on 16 vCPUs (Intel Xeon).", "r²SCAN+rVV10 force constants by finite differences in our DFT code, 3 runs (74 atoms): 1,936 to 3,276 s each on 16 vCPUs (AMD EPYC, Intel Xeon)."]}